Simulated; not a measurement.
{"material": "amorphous SrTiO₃", "defect": "C in place of O", "method": "These results are calculated by density functional theory, in the hybrid HSE06 unless a key names another functional. The film is modelled by 6 periodic cells, with no surface, which were chosen from 8 for a low energy and a wide gap. First the learned potential PET-MAD-S 1.6 quenched them from the melt at about 60 K/ps, with springs to keep hot anions from pairing. r²SCAN then aged each by keeping whichever of over 100 local disturbances lowered it, and r²SCAN+rVV10 relaxed it to zero stress. Plain r²SCAN then relaxed its atoms once more. Each site is a random O atom of a cell. The film only relaxes about the defect, and isn't melted or annealed with it, so an impurity that was there during growth may be bonded otherwise. Our plane-wave PAW DFT code relaxed each charge at fixed volume and spin, first in r²SCAN (500 eV) from distorted starts and from the neighbouring charges' structures, and then in HSE06 (450 eV) from the best of those, at Γ. Spin–orbit coupling and zero-point motion are left out. Charged cells have Kumagai and Oba's correction, and vertical levels that of Gake et al., both in our own code, with the film's dielectric constants from perturbation theory in r²SCAN, at Γ in one to three of its cells.", "known_error": "In our tests, mostly on vacancies, H and main-group guests in oxides and nitrides, a site's thermodynamic level in HSE06 moved by 0.05 eV in VASP at the same structures (root mean square), by 0.2 in a cell four times as large, and by 0.2 with 60% more starts, which moved a mean of six sites by 0.1. Most hardly moved, and a few by 1 eV or more. Those starts moved HSE06's vertical levels by 0.4 eV, and formation energies in both HSE06 and r²SCAN by 0.2, apart from two sites in Si₃N₄. Where we compared them, HSE06's gaps of such cells lay from about 1.5 eV under measured ones (SiO₂ and AlN) to about 1 over (Nb₂O₅), so whether a level near an edge is in a real film's gap isn't settled.", "check_against_measurements": "In HSE06, eleven vertical levels in amorphous oxides were 0.9 eV from measured absorption, photoemission and detrapping energies (root mean square), which misses our bar of 0.6, though an absorption also has the attraction that these leave out. The error in a change was 1.2 eV, against 2.1 for predicting none. HSE06's thermodynamic levels in two silicate glasses failed against redox potentials in melts: under 80% of pairs were in order, and changes were worse than predicting none. A melt compensates each charge and these cells don't, and the errors follow the defect's charge, by about 1 eV for each unit.", "definitions": "A level is the Fermi level at which two relaxed charges are equal in energy, whatever barrier lies between them. A vertical level keeps the atoms of its first charge, and has no attraction between electron and hole. Each method's edges are its own highest filled and lowest empty levels of the same cell with nothing added. They can be tail states, and they and the film's own traps can lie on the miscoordinated atoms that a fast quench leaves. U is the level at which a charge gains an electron less that at which it loses one. It is given only at sites where every carrier is on or beside the defect, so its mean needn't be the difference of the mean levels. A carrier counts as spread if under about half of it lies in a sphere of 15 atoms' volume. So small a cell can't hold a shallow, hydrogen-like state. A state with no unpaired electron is spin-restricted. Each method has its own state of each charge, which is the lowest that it found, except that one with a spread carrier has to be 0.7 eV lower to count, and one with a carrier trapped elsewhere 0.5 eV. Charges that weren't tried can be lower, as the film itself can trap further carriers. A bond is any contact within 0.45 Å of the covalent radii's sum that no third atom bridges at over 80°. Formation energies have the Fermi level at the method's own valence edge, and exchange atoms with graphite and O₂ molecules. They leave out what the glass itself gained, where undoing the defect shows a gain. An atom's spin or share is that in its Voronoi cell.", "charges_tried": ["+2", "+1", "0", "−1", "−2"], "site": "1 of 6", "place_angstrom": [10.06, -0.73, 5.0], "bonds_of_the_O_that_was_there_in_r2scan": "Ti at 1.80, Ti at 2.05, Sr at 2.94 Å", "the_host_cells_atoms_by_number_of_bonds_in_r2scan": {"O": {"2": 1, "3": 10, "4": 48, "5": 4}, "Sr": {"5": 1, "6": 8, "7": 9, "8": 2, "9": 1}, "Ti": {"4": 3, "5": 17, "6": 1}}, "structure_before_relaxing_made_from_the_r2scan_host": {"lattice_angstrom": [[11.994, 0.197, -0.07], [0.201, 11.336, -0.005], [-0.07, -0.004, 11.372]], "positions_angstrom": {"O1": [6.09, 8.3, 1.31], "O2": [8.15, 10.13, 2.03], "O3": [11.66, 6.28, 7.57], "O4": [7.98, 3.08, 9.49], "O5": [3.28, 1.08, 1.84], "O6": [11.63, 4.36, 5.38], "O7": [2.01, 10.99, 9.02], "O8": [2.81, 3.85, 11.35], "O9": [4.29, 8.59, 3.77], "O10": [4.57, 6.21, 6.35], "O11": [7.09, 2.88, 3.78], "O12": [4.93, 10.62, 11.41], "O13": [2.31, 11.49, 6.18], "O14": [8.12, 6.04, 11.34], "O15": [1.12, 10.56, 0.79], "O16": [10.09, 4.33, 10.76], "O17": [11.24, 0.11, 7.97], "O18": [6.34, 3.1, 7.26], "O19": [0.9, 2.16, 8.48], "O20": [9.25, 8.57, 6.23], "O21": [9.56, 2.93, 4.23], "O22": [7.79, 4.93, 5.82], "O23": [4.37, 6.12, -0.12], "O24": [10.22, 0.07, 12.96], "O25": [8.97, 10.88, 7.54], "O26": [0.01, 1.77, 0.14], "O27": [7.5, 10.69, 4.61], "O28": [1.39, 10.62, 3.68], "O29": [4.81, 1.34, 4.69], "O30": [5.45, 10.7, 2.8], "O31": [4.74, 3.23, 2.61], "O32": [8.25, 8.43, 8.92], "O33": [5.12, 7.76, 8.53], "O34": [9.58, 11.14, 10.25], "O35": [4.48, 2.45, 9.77], "O36": [12.39, 13.31, 2.86], "O37": [6.13, 3.93, 0.17], "O38": [0.68, 5.22, 2.01], "O39": [6.35, 1.45, 1.65], "O40": [8.4, 3.33, 1.28], "O41": [7.12, 8.16, 4.42], "O42": [5.22, 9.85, 6.03], "O43": [9.83, 8.31, 3.54], "O44": [2.27, 2.15, 4.55], "O45": [6.62, 10.97, 8.75], "O46": [-0.22, 1.33, 5.84], "O47": [4.57, 4.8, 8.81], "O48": [4.4, 1.14, 7.47], "O49": [8.0, 5.59, 8.46], "O50": [9.63, 3.23, 7.26], "O51": [2.21, 7.55, 1.83], "O52": [7.51, 9.99, 11.02], "O53": [2.61, 8.08, 7.53], "O54": [3.04, 5.38, 3.61], "O55": [10.24, 8.73, 0.45], "O56": [9.45, 5.47, 3.42], "O57": [0.33, 7.6, 9.86], "O58": [11.9, 8.99, 7.14], "O59": [0.78, 7.37, 4.32], "O60": [3.47, 3.27, 6.62], "O61": [6.75, 5.18, 2.92], "O62": [2.16, 5.92, 8.65], "Sr63": [9.96, 6.74, 9.65], "Sr64": [6.41, 1.33, 10.59], "Sr65": [4.73, 6.64, 2.34], "Sr66": [5.03, 4.28, 4.93], "Sr67": [2.3, 3.32, 2.38], "Sr68": [2.48, 8.97, 5.35], "Sr69": [6.99, 7.32, 6.85], "Sr70": [1.75, 6.1, 11.19], "Sr71": [6.67, 0.59, 6.54], "Sr72": [11.78, 9.18, 2.56], "Sr73": [-0.04, 9.91, 10.06], "Sr74": [8.47, 0.95, 3.17], "Sr75": [4.3, 10.08, 8.4], "Sr76": [3.23, 9.9, 1.84], "Sr77": [10.38, 2.11, 9.43], "Sr78": [2.38, 1.46, 10.65], "Sr79": [1.27, 4.2, 7.23], "Sr80": [10.74, 3.95, 1.96], "Sr81": [6.41, 7.42, 10.43], "Sr82": [8.27, 7.2, 2.15], "Sr83": [10.73, 6.7, 5.3], "Ti84": [4.41, 4.39, 10.7], "Ti85": [0.86, 7.32, 8.16], "Ti86": [8.32, 4.26, 11.03], "Ti87": [5.77, 9.5, 4.38], "Ti88": [11.96, 0.8, 1.38], "Ti89": [1.63, 6.36, 3.08], "Ti90": [0.91, 0.54, 7.72], "Ti91": [4.81, 1.26, 2.72], "Ti92": [3.47, 1.47, 5.9], "Ti93": [6.34, 10.05, 1.13], "Ti94": [9.3, 10.22, 0.55], "Ti95": [7.97, 4.0, 7.76], "Ti96": [8.2, 10.2, 9.12], "Ti97": [0.95, 0.9, 4.45], "Ti98": [10.62, 2.98, 5.68], "Ti99": [3.86, 6.63, 7.9], "Ti100": [8.18, 4.41, 4.14], "Ti101": [8.75, 9.27, 4.61], "Ti102": [10.47, 10.13, 6.71], "Ti103": [6.5, 3.46, 2.02], "Ti104": [4.69, 3.03, 8.06], "C105": [10.06, -0.73, 5.0]}}, "gap_in_hse06_ev": 4.8, "gap_in_r2scan_ev": 3.48, "levels": [{"charges": "+2/+1", "above_valence_edge_in_hse06_ev": 3.25, "below_conduction_edge_in_hse06_ev": 1.54, "above_valence_edge_in_r2scan_ev": 2.38}, {"charges": "+1/0", "above_valence_edge_in_hse06_ev": 3.44, "below_conduction_edge_in_hse06_ev": 1.36, "above_valence_edge_in_r2scan_ev": 2.58}, {"charges": "0/−1", "above_valence_edge_in_hse06_ev": 3.65, "below_conduction_edge_in_hse06_ev": 1.15, "above_valence_edge_in_r2scan_ev": 2.65, "notes_on_hse06": ["Here neither charge is the lowest anywhere in the gap."]}, {"charges": "−1/−2", "above_valence_edge_in_hse06_ev": 3.09, "below_conduction_edge_in_hse06_ev": 1.71, "above_valence_edge_in_r2scan_ev": 2.36}, {"charges": "0/−2", "above_valence_edge_in_hse06_ev": 3.37, "below_conduction_edge_in_hse06_ev": 1.43, "above_valence_edge_in_r2scan_ev": 2.51}, {"charges": "+1/−2", "above_valence_edge_in_hse06_ev": 3.39, "below_conduction_edge_in_hse06_ev": 1.41, "above_valence_edge_in_r2scan_ev": 2.53}], "vertical_levels": [{"from_charge": "+1", "to_charge": "+2", "above_valence_edge_in_hse06_ev": 1.78, "below_conduction_edge_in_hse06_ev": 3.02}, {"from_charge": "+1", "to_charge": "0", "above_valence_edge_in_hse06_ev": 4.55, "below_conduction_edge_in_hse06_ev": 0.25}, {"from_charge": "0", "to_charge": "+1", "above_valence_edge_in_hse06_ev": 2.35, "below_conduction_edge_in_hse06_ev": 2.45}, {"from_charge": "−1", "to_charge": "0", "above_valence_edge_in_hse06_ev": 1.52, "below_conduction_edge_in_hse06_ev": 3.28}, {"from_charge": "−1", "to_charge": "−2", "above_valence_edge_in_hse06_ev": 4.5, "below_conduction_edge_in_hse06_ev": 0.3}, {"from_charge": "−2", "to_charge": "−1", "above_valence_edge_in_hse06_ev": 1.88, "below_conduction_edge_in_hse06_ev": 2.92}], "u_by_charge_in_hse06_ev": {"+1": 0.19, "0": 0.21, "−1": -0.56}, "states_in_hse06": [{"charge": "+2", "unpaired_electrons": 0, "carriers": "on or beside the defect", "lowest_of_the_charges_tried_at_fermi_levels": "below 3.25 eV", "formation_energy_in_r2scan_ev": 2.5, "correction_included_in_hse06_ev": 0.38, "bonds_of_the_added_C": "O at 1.37, O at 1.46, Ti at 2.10, Ti at 2.12, Sr at 3.12 Å", "new_bonds_between_anions": ["O43–C105 at 1.37 Å", "O46–C105 at 1.46 Å"], "other_minima": [{"uncorrected_energy_over_this_in_hse06_ev": 0.16, "unpaired_electrons": 0}, {"uncorrected_energy_over_this_in_hse06_ev": 0.34, "unpaired_electrons": 2}, {"uncorrected_energy_over_this_in_hse06_ev": 0.33, "unpaired_electrons": 0}], "unpaired_electrons_tried_in_either_method": [0, 2], "starts": {"HSE06": 5, "r²SCAN": 22}, "largest_force_ev_per_angstrom": 0.052, "relaxed_positions_of_atoms_that_moved_over_0.15_angstrom": {"O1": [6.22, 8.24, 1.06], "O2": [9.2, 9.73, 2.67], "O4": [8.19, 3.22, 9.55], "O9": [4.54, 8.54, 3.71], "O10": [4.4, 6.36, 6.36], "O11": [7.02, 3.06, 3.8], "O12": [4.66, 10.41, 11.17], "O14": [8.27, 6.02, 11.41], "O15": [0.84, 10.36, 0.98], "O16": [10.27, 4.33, 10.98], "O18": [6.45, 3.03, 7.39], "O19": [0.99, 2.19, 8.26], "O20": [10.27, 8.95, 5.16], "O21": [9.48, 3.14, 4.2], "O22": [7.62, 5.06, 5.8], "O23": [4.23, 6.06, -0.2], "O24": [10.02, 0.41, 12.61], "O25": [8.88, 10.3, 7.15], "O26": [0.26, 1.6, -0.11], "O27": [7.4, 10.99, 4.42], "O28": [1.74, 10.37, 3.76], "O29": [4.67, 1.18, 4.62], "O30": [5.47, 10.66, 2.58], "O32": [8.04, 8.37, 9.08], "O34": [9.63, 10.7, 10.09], "O36": [12.46, 13.05, 2.77], "O37": [6.11, 4.08, 0.21], "O39": [6.28, 1.62, 1.64], "O41": [7.41, 8.44, 4.47], "O42": [5.36, 9.76, 6.01], "O43": [10.0, 11.5, 4.88], "O44": [2.08, 2.17, 4.72], "O45": [6.83, 11.06, 8.85], "O46": [-0.42, 1.25, 5.76], "O50": [9.63, 3.39, 7.2], "O52": [7.58, 10.64, 11.77], "O53": [2.5, 8.03, 7.65], "O55": [10.12, 8.62, 0.5], "O56": [9.41, 5.72, 3.53], "O57": [0.33, 7.47, 9.98], "O58": [11.72, 8.91, 7.51], "O60": [3.62, 3.29, 6.56], "O61": [6.71, 5.33, 2.9], "Sr63": [9.94, 6.86, 9.79], "Sr64": [6.68, 1.48, 10.59], "Sr65": [4.69, 6.66, 2.16], "Sr66": [4.98, 4.46, 4.93], "Sr68": [2.8, 8.73, 5.4], "Sr69": [6.76, 7.39, 6.81], "Sr70": [1.68, 5.94, 11.26], "Sr72": [11.74, 9.28, 2.99], "Sr73": [0.08, 9.83, 9.99], "Sr74": [8.43, 1.24, 2.95], "Sr75": [4.39, 10.11, 8.56], "Sr76": [3.06, 9.84, 1.84], "Sr77": [10.7, 2.44, 9.36], "Sr78": [2.59, 1.4, 10.66], "Sr79": [1.41, 4.2, 7.01], "Sr80": [10.73, 4.09, 2.21], "Sr81": [6.35, 6.92, 10.32], "Sr83": [10.78, 6.62, 5.46], "Ti85": [0.85, 7.17, 8.3], "Ti86": [8.51, 4.27, 11.16], "Ti88": [11.88, 0.81, 1.2], "Ti93": [6.03, 10.0, 0.92], "Ti96": [8.32, 10.09, 8.88], "Ti97": [0.96, 0.59, 4.39], "Ti100": [8.07, 4.61, 4.13], "Ti101": [8.78, 9.77, 4.4], "Ti102": [10.73, 10.15, 6.68], "C105": [11.14, 0.16, 5.15]}}, {"charge": "+1", "unpaired_electrons": 1, "carriers": "on or beside the defect", "lowest_of_the_charges_tried_at_fermi_levels": "above 3.25 eV and below 3.39 eV", "formation_energy_in_r2scan_ev": 4.88, "correction_included_in_hse06_ev": 0.09, "bonds_of_the_added_C": "O at 1.26, Ti at 1.88, Ti at 2.46 Å", "new_bonds_between_anions": ["O43–C105 at 1.26 Å"], "atoms_with_most_spin": [{"atom": "C105", "spin": 0.45}, {"atom": "Ti102", "spin": 0.24, "from_the_added_atom_angstrom": 1.9, "bonds": "C at 1.88, O at 1.89, O at 2.00, O at 2.06, O at 2.08 Å"}, {"atom": "O43", "spin": 0.16, "from_the_added_atom_angstrom": 1.3, "bonds": "C at 1.26, Ti at 2.26, Sr at 2.67, Sr at 2.78 Å"}], "other_minima": [{"uncorrected_energy_over_this_in_hse06_ev": 0.26, "unpaired_electrons": 1}], "unpaired_electrons_tried_in_either_method": [1, 3], "starts": {"HSE06": 2, "r²SCAN": 25}, "largest_force_ev_per_angstrom": 0.02, "relaxed_positions_of_atoms_that_moved_over_0.15_angstrom": {"O1": [6.2, 8.24, 1.14], "O2": [9.4, 9.1, 2.99], "O3": [11.67, 6.11, 7.66], "O4": [8.11, 3.19, 9.57], "O12": [4.72, 10.39, 11.22], "O14": [8.28, 6.03, 11.4], "O15": [0.98, 10.56, 0.9], "O16": [10.21, 4.29, 10.93], "O17": [11.29, -0.1, 7.97], "O18": [6.41, 3.01, 7.39], "O20": [9.26, 8.45, 6.04], "O24": [10.07, 0.34, 12.7], "O25": [8.89, 10.76, 7.27], "O26": [0.14, 1.75, 0.01], "O27": [7.52, 10.82, 4.45], "O29": [4.71, 1.18, 4.64], "O30": [5.43, 10.66, 2.65], "O32": [8.25, 8.52, 9.15], "O34": [9.56, 11.14, 10.05], "O42": [5.41, 9.83, 6.08], "O43": [10.93, 11.53, 3.99], "O45": [6.72, 11.06, 8.89], "O46": [-0.18, 1.52, 5.99], "O52": [7.63, 10.63, 11.93], "O55": [10.4, 8.91, 0.29], "O56": [9.37, 5.61, 3.58], "O58": [11.99, 8.7, 6.97], "O59": [0.63, 7.4, 4.18], "Sr64": [6.58, 1.47, 10.62], "Sr68": [2.27, 8.93, 5.44], "Sr73": [0.17, 9.83, 10.07], "Sr74": [8.43, 1.13, 3.01], "Sr76": [3.06, 9.96, 1.96], "Sr77": [10.51, 2.23, 9.41], "Sr80": [10.73, 4.08, 2.22], "Sr81": [6.4, 7.04, 10.33], "Sr83": [10.82, 6.68, 5.47], "Ti85": [0.91, 7.16, 8.16], "Ti86": [8.47, 4.26, 11.15], "Ti88": [11.91, 0.93, 1.3], "Ti93": [6.04, 10.0, 1.01], "Ti94": [9.49, 10.39, 0.33], "Ti96": [8.3, 10.27, 8.87], "Ti97": [0.79, 0.84, 4.46], "Ti101": [8.66, 9.41, 4.57], "Ti102": [10.6, 9.93, 6.65], "C105": [10.49, -0.59, 4.96]}}, {"charge": "0", "unpaired_electrons": 0, "carriers": "on or beside the defect", "formation_energy_in_r2scan_ev": 7.46, "bonds_of_the_added_C": "O at 1.35, Ti at 1.88, Ti at 2.23 Å", "new_bonds_between_anions": ["O43–C105 at 1.35 Å"], "other_minima": [{"uncorrected_energy_over_this_in_hse06_ev": 0.29, "unpaired_electrons": 0}, {"uncorrected_energy_over_this_in_hse06_ev": 0.88, "unpaired_electrons": 2}], "unpaired_electrons_tried_in_either_method": [0, 2], "starts": {"HSE06": 4, "r²SCAN": 25}, "largest_force_ev_per_angstrom": 0.017, "relaxed_positions_of_atoms_that_moved_over_0.15_angstrom": {"O1": [6.18, 8.18, 1.06], "O2": [9.16, 9.53, 2.59], "O3": [11.66, 6.15, 7.72], "O4": [8.1, 3.19, 9.58], "O9": [4.21, 8.71, 3.81], "O11": [7.04, 3.02, 3.85], "O12": [4.59, 10.3, 11.2], "O14": [8.31, 6.02, 11.4], "O15": [0.84, 10.52, 1.02], "O16": [10.24, 4.26, 10.94], "O17": [11.28, -0.08, 7.92], "O18": [6.4, 3.02, 7.38], "O20": [9.22, 8.56, 5.89], "O21": [9.52, 3.12, 4.28], "O24": [9.93, 0.46, 12.62], "O25": [8.9, 10.74, 7.38], "O26": [0.13, 1.64, -0.07], "O27": [7.47, 10.89, 4.45], "O28": [1.53, 10.6, 3.8], "O29": [4.67, 1.09, 4.61], "O30": [5.46, 10.64, 2.57], "O32": [8.2, 8.46, 9.1], "O34": [9.58, 10.99, 10.16], "O36": [12.42, 13.36, 2.71], "O40": [8.41, 3.42, 1.44], "O41": [7.06, 8.31, 4.2], "O42": [5.49, 9.75, 6.09], "O43": [10.99, 11.6, 3.89], "O44": [2.11, 2.07, 4.56], "O45": [6.7, 11.06, 8.91], "O46": [-0.19, 1.54, 5.99], "O52": [7.51, 10.52, 11.65], "O55": [10.35, 8.83, 0.32], "O56": [9.38, 5.72, 3.58], "O58": [11.96, 8.71, 6.94], "O59": [0.64, 7.37, 4.18], "Sr64": [6.6, 1.47, 10.64], "Sr68": [2.3, 8.92, 5.43], "Sr69": [6.94, 7.49, 6.73], "Sr72": [11.68, 9.36, 2.73], "Sr74": [8.5, 1.21, 3.09], "Sr76": [3.01, 9.97, 1.95], "Sr80": [10.74, 4.14, 2.24], "Sr81": [6.41, 6.95, 10.29], "Sr83": [10.81, 6.74, 5.53], "Ti86": [8.5, 4.25, 11.16], "Ti88": [11.79, 0.92, 1.29], "Ti93": [5.98, 9.93, 0.91], "Ti96": [8.29, 10.24, 8.98], "Ti97": [0.7, 0.81, 4.43], "Ti100": [8.11, 4.55, 4.2], "Ti101": [8.72, 9.59, 4.41], "Ti102": [10.55, 9.99, 6.57], "C105": [10.4, -0.61, 4.85]}}, {"charge": "−1", "unpaired_electrons": 1, "carriers": "on or beside the defect", "formation_energy_in_r2scan_ev": 10.11, "correction_included_in_hse06_ev": 0.1, "bonds_of_the_added_C": "Ti at 2.00, Ti at 2.25, Ti at 2.59, Sr at 3.04 Å", "atoms_with_most_spin": [{"atom": "C105", "spin": 0.79}], "unpaired_electrons_tried_in_either_method": [1], "starts": {"HSE06": 1, "r²SCAN": 23}, "largest_force_ev_per_angstrom": 0.041, "relaxed_positions_of_atoms_that_moved_over_0.15_angstrom": {"O13": [2.2, 11.4, 6.24], "O19": [1.0, 2.18, 8.62], "O20": [9.4, 8.67, 6.18], "O24": [10.14, 0.13, 12.77], "O26": [0.05, 1.9, 0.23], "O28": [1.54, 10.46, 3.74], "O29": [4.68, 1.31, 4.63], "O36": [12.22, 13.06, 2.95], "O44": [2.01, 1.99, 4.61], "O46": [-0.15, 1.61, 6.13], "O58": [11.89, 9.0, 7.43], "Sr67": [2.26, 3.21, 2.5], "Sr68": [2.61, 8.87, 5.36], "Ti92": [3.28, 1.47, 5.78], "Ti97": [0.6, 0.51, 4.6], "Ti102": [10.61, 10.19, 6.82], "C105": [10.74, -0.49, 4.97]}}, {"charge": "−2", "unpaired_electrons": 0, "lowest_of_the_charges_tried_at_fermi_levels": "above 3.39 eV", "formation_energy_in_r2scan_ev": 12.47, "correction_included_in_hse06_ev": 0.31, "bonds_of_the_added_C": "Ti at 1.96, Ti at 1.97, Ti at 2.21, Sr at 3.06 Å", "unpaired_electrons_tried_in_either_method": [0, 2], "starts": {"HSE06": 2, "r²SCAN": 11}, "largest_force_ev_per_angstrom": 0.02, "relaxed_positions_of_atoms_that_moved_over_0.15_angstrom": {"O1": [6.32, 8.21, 1.04], "O6": [11.55, 4.48, 5.31], "O12": [4.92, 10.43, 11.33], "O13": [2.06, 11.4, 6.12], "O14": [8.39, 5.94, 11.29], "O15": [1.2, 10.75, 0.67], "O16": [10.26, 4.01, 10.83], "O17": [11.37, 0.01, 8.03], "O19": [0.88, 2.09, 8.75], "O21": [9.35, 3.04, 4.37], "O22": [7.52, 4.96, 5.84], "O24": [10.33, 0.09, 12.84], "O26": [0.53, 2.09, 1.15], "O28": [1.22, 10.81, 3.35], "O29": [4.61, 1.18, 4.61], "O30": [5.57, 10.65, 2.65], "O32": [8.15, 8.54, 9.02], "O34": [9.74, 11.08, 10.16], "O36": [11.59, 13.01, 3.43], "O42": [5.39, 9.7, 6.02], "O44": [2.1, 2.32, 4.61], "O46": [-0.2, 1.66, 6.26], "O48": [4.22, 1.1, 7.4], "O49": [7.87, 5.68, 8.4], "O50": [9.53, 3.42, 7.23], "O52": [7.59, 10.49, 11.04], "O53": [2.5, 7.94, 7.55], "O54": [3.16, 5.46, 3.54], "O57": [0.34, 7.45, 9.96], "O58": [11.71, 8.81, 7.45], "O62": [2.13, 5.77, 8.66], "Sr63": [9.92, 6.85, 9.55], "Sr68": [2.68, 8.92, 5.43], "Sr69": [6.86, 7.47, 6.75], "Sr74": [8.6, 1.04, 3.12], "Sr75": [4.41, 10.11, 8.64], "Sr77": [10.27, 2.0, 9.16], "Sr78": [2.25, 1.45, 10.81], "Sr79": [1.14, 4.03, 7.26], "Sr80": [10.8, 3.88, 2.21], "Sr81": [6.41, 6.95, 10.29], "Ti85": [0.83, 7.17, 8.24], "Ti86": [8.54, 4.15, 11.08], "Ti88": [12.14, 0.72, 1.8], "Ti92": [3.16, 1.5, 5.69], "Ti93": [6.4, 9.99, 1.0], "Ti95": [7.85, 4.08, 7.73], "Ti97": [0.04, 0.36, 4.78], "Ti101": [8.94, 9.42, 4.56], "Ti104": [4.58, 2.83, 8.01], "C105": [10.52, -0.67, 4.99]}}]}